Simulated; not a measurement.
{"formula": "TmZn", "space_group": "Pm-3m", "property": "relaxed structure and ground state", "method": {"name": "OFR2", "program": "VASP 6.6.1", "in_general": "The crystal is relaxed with density functional theory in VASP, a plane-wave PAW code, using OFR2, a meta-GGA functional that takes the density's Laplacian in place of the orbitals' kinetic energy, with spin. DFT starts from a learned potential's guess (PET-MAD or PET-OMat) where that lies near the starting structure, and from the starting structure too where the guess goes far. A few collinear magnetic orders are tried wherever a moment survives, and the relaxation keeps the starting symmetry unless such an order lowers it. All this is at 0 K, for perfectly ordered crystals, without zero-point energy, spin–orbit coupling, a Hubbard U or long-range dispersion forces. VASP gives the energies, forces and stresses, and our own optimiser moves the atoms and the cell, with the stress corrected for the finite cutoff. In our tests 14 of 17 magnets with up to four atoms gave a result, for 4 to 38 core-hours each, and most larger ones hadn't after three hours on 16 CPUs. Its stress missed its energy's slope by enough to move the volumes of elemental H, Mn and Fe by 4 to 5%, and its forces on Zr were noisy by up to 0.08 eV/Å. Two elements that it doesn't take here converged in it to energies that seem too low by over 0.1 eV per atom, and a compound could do the same.", "caveats": ["Holding 4f in the core can leave false steps in formation energy against La and Lu, which keep it in the valence. We haven't measured them in OFR2. A frozen 4f shell overstates the lanthanides' contraction. In our r²SCAN tests against measured cells, insulators' volumes were typically 2% too large with Pr or Nd and 1 to 2% too small with Dy to Tm, against 0.5% too large with Y, La or Lu.", "In our tests this functional took one or more elements, which it isn't run on, to energies that seem too low by over 0.1 eV per atom. A compound could do the same.", "Our PAW files hold the 4f electrons of Tm in the core, as those of a trivalent ion, so its 4f moments and levels are left out unless a method treats that shell by name."]}, "notes": ["Tm is calculated as trivalent, with its 4f electrons held in the core, so their moment and levels are left out.", "Holding 4f in the core can leave false steps in formation energy against La and Lu, which keep it in the valence. We haven't measured them in OFR2. A frozen 4f shell overstates the lanthanides' contraction. In our r²SCAN tests against measured cells, insulators' volumes were typically 2% too large with Pr or Nd and 1 to 2% too small with Dy to Tm, against 0.5% too large with Y, La or Lu."], "values": {"volume_Å3_per_atom": 20.74, "density_g_per_cm3": 9.38, "formation_energy_eV_per_atom": -0.376, "band_gap_eV": 0.0, "magnetic_order_without_4f_moments": "none"}, "structure": {"cell": {"a": 3.461}, "sites": [["Tm", "1a", 0, 0, 0], ["Zn", "1b", 0.5, 0.5, 0.5]], "relaxed_in": "OFR2", "starting_structure": "a measured one from the Crystallography Open Database", "before_relaxation": {"space_group": "Pm-3m", "cell": {"a": 3.514}, "sites": [["Tm", "1a", 0, 0, 0], ["Zn", "1b", 0.5, 0.5, 0.5]]}}, "measured": ["Measured at an unlisted temperature: a = 3.514 Å (Sov. J. Contemp. Phys. 25, 24, 1990; COD 1539463). The relaxed volume is 4.5% smaller."], "notes_on_the_results": {"notes": ["Relaxed TmZn: space group Pm-3m, 2 atoms in the primitive cell, 20.74 Å³ per atom, 9.38 g/cm³", "Neighbours: Tm has 8 Zn at 3.00 Å and 6 Tm at 3.46 Å. Zn has 8 Tm at 3.00 Å [cube]. The shortest Zn–Zn distance is 3.46 Å.", "Formation energy: −0.376 eV per atom, from hcp Tm (space group P6_3/mmc) and hcp Zn (space group P6_3/mmc).", "Magnetism: no moments. No lower state came from starting with parallel or opposed spins. The first, coarse run had moments, which died in the relaxation. Tm's 4f moment is left out, since its 4f electrons are held in the core.", "Band gap (OFR2): none, so it is a metal. The density of states at the Fermi level, averaged over about 0.1 eV, is 0.90 per eV per atom."]}, "run_times": {"this_calculation": ["The learned potential PET-OMat, first guess at the structure, which DFT may not use (2 atoms): 7 s on 4 vCPUs (Intel Xeon).", "VASP, OFR2 single point, 7 runs (light settings): from 28 s (2 atoms, 1,024 k-points) to 9.4 min (2 atoms, 108 k-points, spin-polarised) on 4 vCPUs (AMD EPYC), summing to 18 min.", "The learned potential PET-OMat, finite-difference Hessian to precondition DFT's relaxation, 3 runs (2 atoms): 6 to 9 s each on 4 vCPUs, summing to 23 s.", "VASP, OFR2 relaxation, 3 runs (2 atoms, 3 steps): from 2.2 min (2,916 k-points) to 22 min (1,024 k-points, spin-polarised) on 4 vCPUs (AMD EPYC), summing to 45 min.", "VASP, OFR2 single point with band energies (2 atoms, 11×11×11 k-mesh, bands at 118 k-points): 65 s on 4 vCPUs (AMD EPYC).", "Together these used 4.3 vCPU-hours."]}}